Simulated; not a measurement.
{"formula": "Tl3NbS4", "space_group": "I-43m", "property": "spin–orbit splittings at the band edges", "method": {"name": "r²SCAN with spin–orbit coupling", "program": "dft", "known_error": "In our tests on 11 semiconductors with no atom heavier than tellurium, r²SCAN's split-off energies were typically 5% under the measured ones (in Carrier and Wei, arXiv:cond-mat/0403409), while its gaps are usually too narrow, and its spin splittings have had only one test against measurement (Sakano et al., arXiv:1205.3005)."}, "notes": ["The bands, and so the gap, were made self-consistent with spin–orbit coupling, with no atom moved.", "The remaining notes are on the crystal's structure and ground state.", "The gap in r²SCAN+rVV10 is typically 20 to 30% too narrow, by our tests.", "With spin–orbit coupling a gap in r²SCAN+rVV10 is usually too narrow, so it needn't be nearer the real one than the gap without."], "structure": {"cell": {"a": 7.638}, "sites": [["Tl", "6b", 0, 0.5, 0.5], ["Nb", "2a", 0, 0, 0], ["S", "8c", 0.1726, 0.1726, 0.1726]], "relaxed_in": "r²SCAN+rVV10", "starting_structure": "a calculated one from the Materials Project"}, "values": {"r²SCAN_gap_without_the_coupling_eV": 2.61, "r²SCAN_gap_with_the_coupling_eV": 2.2, "valence_top_at": "N", "conduction_bottom_at": "H", "valence_spin_splitting_meV": 0, "valence_spin_splitting_coefficient_α_eV_Å": 0.13, "conduction_split_off_energy_eV": 0.25, "conduction_spin_splitting_meV": 0, "conduction_spin_splitting_coefficient_α_eV_Å": "under 0.05"}, "measured": ["Measured: band gap 2.58 eV.", "Measured: optical gap 2.5 eV (optical transmittance edge)."], "ground_state": {"method": "r²SCAN+rVV10", "program": "dft", "energy_above_hull_meV_per_atom": 0, "magnetic_order": "none"}, "notes_on_the_results": {"notes": ["Without the coupling, the conduction edge at N has three levels within 254 meV. With it, the second pair of levels there lies 157 meV higher than the first, and the third 393 meV higher. That fits one threefold level which the crystal field has split, with a split-off energy of 252 meV, though the levels' orbitals weren't examined.", "Without the coupling, the valence edge isn't a threefold level that lies clear of the other bands, so it gets no split-off energy.", "Spins at the valence edge: the band's two branches lie within 1 meV of each other. Near N they part by 2αk, with a linear coefficient α of 0.13 eV Å along [1 1 0] and next to nothing across it. The spins keep mostly to one axis, along [1 −1 0]. Their component along it makes up 100% of their squared length, with each direction of k weighted by its splitting squared. The points that are equivalent to it, or nearly, have other axes, and over them all the share is 33%. Rashba's pattern makes up 50% of the spins' squared length, with the same weights.", "Spins at the conduction edge: the band's two branches lie within 1 meV of each other. Near H they have no splitting that is linear in k, or one with a coefficient under 0.05 eV Å."]}, "run_times": {"this_property": ["r²SCAN single point, 2 runs (8 atoms): 6 s (4×4×4 k-mesh) and 9 s (6×6×6 k-mesh) on 4 vCPUs.", "r²SCAN single point with band energies, 2 runs (8 atoms, 4×4×4 k-mesh): 9 s (bands at 27 k-points) and 10 s (bands at 32 k-points) on 4 vCPUs (AMD EPYC).", "r²SCAN+SOC single point with band energies (8 atoms, 4×4×4 k-mesh, with a search for the band edges over many further k-points): 13 s on 16 vCPUs (AMD EPYC).", "Together these used 5.7 vCPU-minutes."]}}